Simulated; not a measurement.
{"formula": "V3CrMn4", "space_group": "P4/mmm", "property": "optical response and colour of a metal", "method": {"name": "r²SCAN", "program": "dft", "known_error": "In our tests on 21 metals, its reflectance near 633 nm missed the measured one by 4 percentage points in the median, but by 19 to 28 in copper, TiN and AuAl₂, and in an earlier test by 38 in VN."}, "notes": ["The spectrum is that of independent particles, without local fields or spin–orbit coupling. The free electrons' damping isn't calculated, but taken as 0.1 eV. The transitions between bands are smeared by 0.1 eV, and their lifetimes, which would smooth peaks and dips, are left out.", "A reflectance is a flat surface's at normal incidence, and the colour is that of its mirror reflection in daylight. They and ε are means over polarisations. The film is free-standing and has that mean ε, and the sunlight is AM1.5G. The sphere is far smaller than the wavelength, and a value for a range is a mean over photon energy. The dip is the lowest clear local minimum from 390 to 750 nm, and its place is only rough.", "These are the figures of the magnetic order that is given, and can change much with that order. The plasma energy and colour can be far off if the moments are false.", "The lowest plasmon is taken as the first energy at which ε₁ rises through zero with an ε₂ under 2, or under 5 if that zero is sharp. The strongest peak of energy loss can lie far higher. Over 8 eV ε₁ often grazes zero, so the plasmon can be many eV wide, and another zero could have counted. Its energy hasn't been tested against measurement.", "The remaining notes are on the crystal's structure and ground state.", "r²SCAN can give a metal moments that are too large, or that the real one lacks, and can choose the wrong order.", "r²SCAN's large moments on V or Mn made several metals' volumes over 5% too large in our tests."], "structure": {"cell": {"a": 3.001, "c": 12.053}, "sites": [["V", "1a", 0, 0, 0], ["V", "2g", 0, 0, 0.2496], ["Cr", "1b", 0, 0, 0.5], ["Mn", "2h", 0.5, 0.5, 0.1239], ["Mn", "2h", 0.5, 0.5, 0.3713]], "relaxed_in": "r²SCAN", "starting_structure": "a calculated one from the Alexandria database"}, "values": {"unscreened_plasma_energy_of_free_electrons_eV": 4.41, "least_unscreened_plasma_energy_over_polarisations_eV": 4.32, "polarisation_of_plasmon_and_onset": "none, as they are those of the mean ε", "lowest_plasmon_eV": 15.4, "interband_onset_eV": null, "reflectance_percent": {"450 nm": 45, "550 nm": 45, "633 nm": 51, "650 nm": 53}, "permittivity_at_633_nm": {"ε1": 2.1, "ε2": 19}, "dip_in_reflectance": {"wavelength_nm": 480, "reflectance_percent": 44}, "interband_ε2": {"0.5 eV": 37, "0.75 eV": 16, "1 eV": 12, "1.25 eV": 17, "1.5 eV": 22, "2 eV": 18, "3 eV": 21, "5 eV": 9.8}, "colour_CIELAB": {"L*": 74, "a*": 4, "b*": 1, "C*": 4}, "sunlight_absorbed_by_an_opaque_piece_percent": 47, "daylight_through_a_10_nm_film_percent": 27, "width_of_hyperbolic_range_eV": 0.0, "absorption_of_a_small_sphere_in_water_um2_per_um3": {"400 to 700 nm": 11, "700 to 1350 nm": 5.7}, "mean_interband_ε2_from_800_to_2500_nm": 18}, "ground_state": {"method": "r²SCAN", "program": "dft", "energy_above_hull_meV_per_atom": 0, "magnetic_order": "ferrimagnetic"}, "notes_on_the_results": {"notes": ["The free electrons' plasma energy is 4.41 eV (4.3 across c and 4.6 along c). The mean ε₁ first rises through zero at 1.03 eV, but with an ε₂ of 14 that is too damped to count as a plasmon. The lowest zero that is sharp, or has little loss, is the plasmon at 15.40 eV.", "Up to 8 eV, the mean ε₂ of the transitions between bands has local peaks of 26 at 1.7 eV, 22 at 3.5 eV and 4.8 at 7.4 eV. It is already over 1 at 0.3 eV, the lowest energy that is looked at, so no onset is given. A clear window, in which it stays under 1 just above the plasmon, is looked for only where the plasmon lies under 5 eV.", "At 633 nm, depending on the polarisation, it reflects 50% across c and 53% along c, a contrast of 3 points.", "Between 0.5 and 5 eV, a small sphere of it in water absorbs with its most prominent peak at 0.99 eV, where its cross-section for each volume is 7.6 μm² per μm³ and ε is −2.5 + 12i for the polarisation that absorbs most. By 5 eV that cross-section has risen further, to 46. The sphere's plasmon needs ε₁ near −3.5 and a small ε₂.", "From 3.59 eV to 3.70 eV, ε₁ is negative for one polarisation and positive for another. But to count as hyperbolic it has to be larger in size than ε₂ in both, and no such range is 0.05 eV wide. Within that stretch it comes nearest at 3.65 eV, where ε is −1.1 + 21i across c and 1.1 + 21i along c."]}, "run_times": {"this_property": ["r²SCAN single point with independent-particle optics (8 atoms, 768 k-points, 192-point k-mesh for the optics, 136 bands, k·p interpolation between the k-points, spin-polarised): 2.4 min on 4 vCPUs (AMD EPYC)."]}}